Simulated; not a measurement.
{"material": "amorphous Si₄₁Al₃₁Sc₂₈ oxide", "family": "silicate, aluminate and oxynitride glasses", "design": {"Al": 31, "Mg": 0, "Sr": 0, "La": 0, "Y": 0, "Sc": 28, "Ta": 0, "Ti": 0, "nitrogen": 0}, "nominal_atomic_percent": {"Si": 15.16, "Al": 11.46, "Sc": 10.35, "O": 63.03}, "method": "A learned potential (a NEP fitted to r²SCAN) cooled 16 melts of about 402 atoms from 3666 K at 7 K/ps in LAMMPS. Anions were kept from pairing in the melts, and any percentage of N in the name is of the anions. The densities and neighbours are the potential's, at 300 K, over the 16 that stayed amorphous. The mean coordination counts the anions around a cation, which lie within 2.4 Å of Al, 2.75 Å of Sc and 2.1 Å of Si. The neighbours are counted in the same way. The rest are means over small cells, which the potential quenched faster. r²SCAN in the DFT code relaxed the atoms without spin, in a cell whose volume the potential had set, and HSE06 was run on the result. A gap lies between a cell's highest filled and lowest empty levels at Γ, so tail and defect states count. The formation energy is from the elements' crystals and O₂ and N₂ molecules, with no correction. The quench is many orders of magnitude faster than any real melt's, and the glass has no hydrogen or pores, so a deposited film may be denser or lighter. This composition may crystallise or unmix when it is really melted.", "check_against_measurements": {"summary": "This method's density was compared with 56 measurements on bulk silicate, aluminate and oxynitride glasses, of which 23 were new after the potential's last refit. It was 4% low on average and 11% low at worst, in the only glass with Ta, and a change between two glasses was off by 3.7% (root mean square). Only one glass had Ti, and every one with nitrogen also had Mg, Sr, Sc, Y or La. The number density is the same quantity over the known mean mass, so it has the same errors. No deposited film was compared, and nor was any gap, formation energy or coordination number.", "properties": {"density": {"bar": "met", "least_change_taken_as_resolved": "8%"}, "number density": {"bar": "met", "least_change_taken_as_resolved": "8%"}}}, "density_g_per_cm3": {"mean": 2.815, "standard_error": 0.011}, "atoms_per_nm3": {"mean": 76.735, "standard_error": 0.305}, "mean_coordination": {"mean": 4.581, "standard_error": 0.01}, "formation_energy_ev_per_atom": {"mean": -3.176, "standard_error": 0.01}, "r2scan_gap_ev": {"mean": 4.314, "standard_error": 0.121}, "hse06_gap_ev": {"mean": 5.673, "standard_error": 0.112}, "each_glass_density_g_per_cm3": [2.788, 2.838, 2.847, 2.757, 2.85, 2.861, 2.816, 2.797, 2.849, 2.908, 2.761, 2.851, 2.791, 2.81, 2.752, 2.76], "neighbours": {"Al": {"O": {"number": 4.29, "distance_angstrom": 1.805}}, "Sc": {"O": {"number": 5.736, "distance_angstrom": 2.168}}, "Si": {"O": {"number": 4.009, "distance_angstrom": 1.633}}}, "small_cells": {"asked": 6, "relaxed": 6, "with_hse06": 6, "whose_relaxation_ended_early": 0, "with_crystalline_order": 0}, "run_times": ["a learned potential's quench at 7 K/ps in LAMMPS, 4 melts to a run, 4 runs (403 atoms): 3,673 to 4,189 s each on 4 vCPUs (AMD EPYC).", "a learned potential's quench of 6 small cells in LAMMPS (81 atoms): 199 s on 4 vCPUs (AMD EPYC).", "r²SCAN relaxation, 6 runs (79 to 81 atoms): 26 to 63 s each on 16 vCPUs (AMD EPYC, Intel Xeon).", "r²SCAN single point, 6 runs (79 to 81 atoms): 8 to 11 s each on 16 vCPUs (Intel Xeon).", "HSE06 single point, 6 runs (79 to 81 atoms): 17 to 29 s each on 16 vCPUs (Intel Xeon)."]}